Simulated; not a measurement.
{"formula": "La3Mg2Pd4", "space_group": "C2/m", "property": "Bader charges", "method": {"name": "r²SCAN, with Bader's analysis of the density", "program": "our DFT code", "known_error": "In our tests on over 100 crystals, our DFT code's and VASP's mean charges of an element differed by 0.01 e in the median, and by about 0.3 e at most, in perchlorates, where our DFT code's match a calculation with all the electrons."}, "notes": ["Sites are numbered by element in the order of the structure's list, and are given only where an element's atoms differ by 0.05 e or more.", "A Bader charge is not an oxidation state: in a salt it's usually smaller, and in an alloy it also counts how the atoms share the space.", "Our own script averages the atoms' charges, and gives any maximum of the density on a bond between two like atoms of a non-metal or metalloid to those atoms.", "Electrons between the atoms, as in an electride, count as an atom's unless the density has a maximum there."], "structure": {"cell": {"a": 12.352, "b": 4.237, "c": 9.174, "beta": 117.71}, "sites": [["La", "2a", 0, 0, 0], ["La", "4i", 0.3688, 0, 0.2918], ["Mg", "4i", 0.3228, 0, 0.6467], ["Pd", "4i", 0.0732, 0, 0.4171], ["Pd", "4i", 0.297, 0, 0.93]], "relaxed_in": "r²SCAN", "starting_structure": "a calculated one from the Alexandria database"}, "values": {"mean_charges_e": {"La": 1.43, "Mg": 1.37, "Pd": -1.76}, "charges_of_unlike_sites_e": {"La1": 1.49, "La2": 1.4, "Pd1": -2.01, "Pd2": -1.5}, "mean_basin_volumes_Å3": {"La": 23.3, "Mg": 8.1, "Pd": 31.6}}, "ground_state": {"method": "r²SCAN", "program": "our DFT code", "energy_above_hull_meV_per_atom": 35, "magnetic_order": "none"}, "run_times": {"this_property": ["Our DFT code, r²SCAN single point with Bader charges (9 atoms, 432 k-points): 25 s on 16 vCPUs (Intel Xeon)."]}}